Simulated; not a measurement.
{"formula": "Mg14CoMnO16", "space_group": "P4/mmm", "property": "electronic permittivity and Born charges", "method": {"name": "HSE06 perturbation theory, with the ions held, on the structure from r²SCAN+U (U = 2.3 eV on Co and 1.7 eV on Mn), in its magnetic order and averaged over that order's domains", "program": "dft", "known_error": "In our tests of HSE06 on 15 magnetic insulators, beside four in which it gave no value or didn't finish, the electronic permittivity was typically 6% from the measured one, and no crystal's mean error was much over 10%, except in two compounds of Eu, whose values were 20 and 51% too high."}, "notes": ["The indices and the reflectance, at normal incidence, hold well below the gap and above the vibrations, and the polarisability is by Clausius and Mossotti's relation. A single permittivity is a mean over directions, and the single index and the reflectance follow from the mean electronic permittivity. The principal indices are listed lowest first, and the birefringence is their spread.", "Tensors have x along a and y in the plane of a and b, and a Born tensor is that of the atom at its site's listed position, with a row for each direction of the field. An element's sites are numbered in the structure's order.", "The structure's stability wasn't tested in HSE06.", "The remaining notes are on the crystal's structure and ground state.", "In our tests on oxides, the gap in r²SCAN with a U missed measured ones by 0.5 eV on average, and was about as often too wide as too narrow.", "r²SCAN+U can choose the wrong magnetic order, or give one to a crystal that really has none."], "caution": "The crystal's structure or ground state is in some doubt; see the notes after the results.", "structure": {"cell": {"a": 8.454, "c": 4.227}, "sites": [["Mg", "2e", 0, 0.5, 0.5], ["Mg", "4k", 0.2488, 0.2488, 0.5], ["Mg", "4l", 0.2497, 0, 0], ["Mg", "4n", 0.2477, 0.5, 0], ["Co", "1b", 0, 0, 0.5], ["Mn", "1d", 0.5, 0.5, 0.5], ["O", "1a", 0, 0, 0], ["O", "1c", 0.5, 0.5, 0], ["O", "2f", 0, 0.5, 0], ["O", "4j", 0.2499, 0.2499, 0], ["O", "4m", 0.2519, 0, 0.5], ["O", "4o", 0.2428, 0.5, 0.5]], "relaxed_in": "r²SCAN+U (U = 2.3 eV on Co and 1.7 eV on Mn)", "starting_structure": "a calculated one from the Materials Project"}, "values": {"electronic_permittivity": 3.18, "refractive_index": 1.78, "principal_refractive_indices": [1.778, 1.778, 1.794], "birefringence": 0.015, "reflectance_below_the_gap": 0.079, "electronic_polarisability_Å3_per_formula_unit": 30.4, "electronic_permittivity_tensor": [[3.16, 0, 0], [0, 3.16, 0], [0, 0, 3.22]], "born_charges_e": [{"site": "Mg1", "mean": 2.08, "tensor": [[2.09, 0, 0], [0, 2.16, 0], [0, 0, 1.99]]}, {"site": "Mg2", "mean": 2.01, "tensor": [[2.02, 0.14, 0], [0.14, 2.02, 0], [0, 0, 1.99]]}, {"site": "Mg3", "mean": 2.02, "tensor": [[2.02, 0, 0], [0, 2.0, 0], [0, 0, 2.03]]}, {"site": "Mg4", "mean": 2.01, "tensor": [[2.02, 0, 0], [0, 1.99, 0], [0, 0, 2.02]]}, {"site": "Co", "mean": 2.02, "tensor": [[1.96, 0, 0], [0, 1.96, 0], [0, 0, 2.14]]}, {"site": "Mn", "mean": 2.23, "tensor": [[2.18, 0, 0], [0, 2.18, 0], [0, 0, 2.33]]}, {"site": "O1", "mean": -2.03, "tensor": [[-1.77, 0, 0], [0, -1.77, 0], [0, 0, -2.56]]}, {"site": "O2", "mean": -2.09, "tensor": [[-1.85, 0, 0], [0, -1.85, 0], [0, 0, -2.56]]}, {"site": "O3", "mean": -2.05, "tensor": [[-2.07, 0, 0], [0, -2.08, 0], [0, 0, -2.0]]}, {"site": "O4", "mean": -1.99, "tensor": [[-1.99, -0.06, 0], [-0.06, -1.99, 0], [0, 0, -1.99]]}, {"site": "O5", "mean": -2.03, "tensor": [[-2.26, 0, 0], [0, -1.92, 0], [0, 0, -1.92]]}, {"site": "O6", "mean": -2.06, "tensor": [[-2.25, 0, 0], [0, -1.97, 0], [0, 0, -1.96]]}]}, "ground_state": {"method": "r²SCAN+U", "program": "dft", "energy_above_hull_meV_per_atom": 9, "magnetic_order": "antiferromagnetic"}, "notes_on_the_results": {"notes": ["The remaining notes are on the crystal's structure and ground state.", "The lowest calculated mixture of competing phases rests on the fitted energy of Co, with which that metal's compounds are usually off by 0.1 eV for each of its atoms, and seldom by over 0.3. Alloys and other metal-rich compounds of Co are left out in r²SCAN+U, and one of them might lower the mixture."]}, "run_times": {"this_property": ["HSE06 single point (64 atoms, 12 k-points, spin-polarised): 16 min on 16 vCPUs (AMD EPYC).", "HSE06 DFPT permittivity and Born charges with their ground state (64 atoms, 12 k-points, further k-points of its own for the field's response, spin-polarised): 34 min on 32 vCPUs (Intel Xeon).", "Together these used 22 vCPU-hours."]}}